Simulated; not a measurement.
{"formula": "Li2SnF6", "space_group": "P4_2/mnm", "property": "Mössbauer parameters", "of": {"nucleus": "119Sn"}, "method": {"name": "r²SCAN", "program": "dft", "known_error": "In our tests its isomer shifts missed 27 measured ones by 0.12 mm/s on average, and its splittings were typically a quarter off, and too large for tin(II)."}, "notes": ["The parameters are for atoms at rest. Velocities are for the γ ray of 23.87 keV. The splitting has the sign of eQVzz, for the excited level's tabulated quadrupole moment Q of −132 mb (Stone, IAEA, INDC(NDS)-0833, 2021).", "The isomer shift is against CaSnO₃ or SnO₂, from the density at the nucleus by a straight line that is fitted to the measured shifts of 27 sites. How well it ranks similar crystals hasn't been tested.", "Spin–orbit coupling is left out, which can move the gradients at and beside Sn. In our tests it moved some heavy elements' by next to nothing, and Bi's in Bi₂Se₃ by over half.", "The remaining notes are on the crystal's structure and ground state.", "The gap of a halide in r²SCAN is typically 25 to 35% too narrow, by our tests."], "structure": {"cell": {"a": 4.695, "c": 9.132}, "sites": [["Li", "4e", 0, 0, 0.3387], ["Sn", "2a", 0, 0, 0], ["F", "4f", 0.2982, 0.2982, 0], ["F", "8j", 0.3021, 0.3021, 0.3387]], "relaxed_in": "r²SCAN", "starting_structure": "a calculated one from the Materials Cloud three-dimensional crystals database, as copied in the data set Massive Atomic Diversity"}, "values": {"sites": {"Sn": {"isomer_shift_mm_per_s": -0.29, "quadrupole_splitting_mm_per_s": 0.36, "Vzz_1e21_V_per_m2": -4.26, "asymmetry": 0.43, "Vzz_axis": "along c"}}}, "ground_state": {"method": "r²SCAN", "program": "dft", "energy_above_hull_meV_per_atom": 10, "magnetic_order": "none"}, "notes_on_the_results": {"notes": ["By Löwdin's projections, Sn's valence shell holds 0.71 s and 1.22 p electrons, of which the p orbital along the axis of Vzz holds 0.42 electrons, and the two across it 0.40 each on average. These counts move charge from anions to cations, so they compare only between sites with like neighbours, and to about 0.03 electron. In our tests an imbalance of under 0.2 electron followed the gradient poorly. In a few test crystals an s electron was worth about +3.6 mm/s of shift, and a p electron −0.4.", "The remaining notes are on the crystal's structure and ground state.", "The crystal lies 10 meV per atom above another structure of this formula, one from the Materials Project in space group P-31m."]}, "run_times": {"this_property": ["r²SCAN single point with electric field gradients (18 atoms, 192 k-points): 7 s on 4 vCPUs (AMD EPYC).", "r²SCAN single point (18 atoms, 192 k-points): 13 s on 4 vCPUs (AMD EPYC).", "Together these used 80 vCPU-seconds."]}}